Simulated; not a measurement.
{"formula": "Ti2Fe2Rh2InAl", "space_group": "P-4m2", "property": "magnetic moments under pressure", "method": {"name": "r²SCAN, from cells of slightly less and more volume with the shape and atoms relaxed, at 0 K", "program": "dft", "known_error": "In our tests of r²SCAN on three strongly magnetic metals, the net moment's fall with pressure was within 12% of the measured one in two of them, but three times too small in YFe₂, and in 29 crystals whose d ln m/d ln V was 1 or more, another meta-GGA found no magnetic order in half, and typically differed by a factor of two in the rest."}, "notes": ["The remaining notes are on the crystal's structure and ground state.", "r²SCAN puts the magnetic metals Cr, Fe and Co too low in energy beside many of their compounds, so one that has been made can seem unstable, most of all where that element is among its competing phases.", "r²SCAN can give a metal moments that are too large, or that the real one lacks, and can choose the wrong order."], "values": {"log_moment_slope_with_log_volume": 1.22, "hydrostatic_bulk_modulus_GPa": 159}, "structure": {"cell": {"a": 4.354, "c": 6.099}, "sites": [["Ti", "1a", 0, 0, 0], ["Ti", "1c", 0.5, 0.5, 0.5], ["Fe", "2g", 0, 0.5, 0.26], ["Rh", "2g", 0, 0.5, 0.7298], ["In", "1b", 0.5, 0.5, 0], ["Al", "1d", 0, 0, 0.5]], "relaxed_in": "r²SCAN", "starting_structure": "a calculated one from the Open Quantum Materials Database"}, "ground_state": {"method": "r²SCAN", "program": "dft", "energy_above_hull_meV_per_atom": 101, "magnetic_order": "antiferromagnetic"}, "notes_on_the_results": {"notes": ["With 2% less and more volume (steps of 0.02 in ln V), and the shape and atoms relaxed, in the same magnetic order, the pressure changes by +3.30 and −3.08 GPa, which is a bulk modulus of 159 GPa. Each 1% of volume changes a by 0.35% and c by 0.30%.", "The integral of the spin density's size, which is 0.79 μB per atom, changes by −2.61% when squeezed and by +2.29% when stretched, so d ln m/d ln V is 1.22."]}, "run_times": {"this_property": ["r²SCAN relaxation in a fixed cell, 7 runs (8 atoms, 768 k-points, spin-polarised): from 27 s (1 step) to 82 s (3 steps) on 16 vCPUs (Intel Xeon), summing to 6.3 min."]}}